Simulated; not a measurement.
{"formula": "ZnGeSe2", "space_group": "P3m1", "property": "Seebeck coefficient against doping and temperature", "of": {"carriers": "holes"}, "method": {"name": "Boltzmann equation at a constant relaxation time, on HSE06's bands with spin–orbit coupling, as our own script fitted them to its levels and r²SCAN's", "program": "The DFT code and BoltzTraP2 26.3.1", "known_error": "In our only tests with gaps over 1 eV in r²SCAN, on three oxides and TiCoSb, whose gaps reach 2.2 eV, it fell short of all 14 measured coefficients, typically by a third."}, "notes": ["BoltzTraP2 interpolated the bands from 496 k-points that symmetry leaves distinct, and misses further points near the edges by about 1 meV.", "Each mass is that of one parabolic band with as many holes and the same conductivity or Seebeck coefficient.", "The values without an axis are for grains of all orientations side by side.", "While one sign of carrier conducts, the coefficient depends on how the relaxation time changes with energy, and not on its length. The second set of values has scattering in proportion to the density of states, which in doped crystals missed measurements by more, nearly always falling short, and sometimes had the wrong sign.", "Doping only moves the Fermi level in the static crystal's bands, which is crude at 10²¹ per cm³. Phonon drag and polarons are left out, and whether the crystal can be so doped or so heated isn't calculated.", "The remaining notes are on the crystal's structure and ground state.", "The gap in r²SCAN+rVV10 is typically 20 to 30% too narrow, by our tests."], "caution": "Some of these results are doubtful; see the notes after them.", "values": {"net_doping_per_cm3": [1e+18, 1e+19, 1e+20, 1e+21], "seebeck_coefficient_microvolt_per_K": {"300 K": [521, 323, 140, 44], "600 K": [616, 419, 229, 83], "900 K": [675, 477, 283, 115]}, "seebeck_coefficient_with_scattering_by_density_of_states_microvolt_per_K": {"300 K": [491, 294, 101, 31], "600 K": [562, 364, 172, 56], "900 K": [616, 418, 225, 78]}, "seebeck_coefficient_by_axis_microvolt_per_K": {"a": {"300 K": [520, 322, 139, 45], "600 K": [616, 418, 229, 85], "900 K": [676, 478, 285, 119]}, "c": {"300 K": [523, 326, 142, 41], "600 K": [618, 420, 230, 77], "900 K": [672, 474, 280, 106]}}, "conductivity_over_relaxation_time_1e18_per_ohm_m_s": {"300 K": [0.048, 0.48, 4.7, 43], "600 K": [0.046, 0.46, 4.5, 42], "900 K": [0.044, 0.44, 4.4, 41]}, "conductivity_over_relaxation_time_by_axis_1e18_per_ohm_m_s": {"a": {"300 K": [0.048, 0.48, 4.7, 42], "600 K": [0.046, 0.46, 4.5, 42], "900 K": [0.044, 0.44, 4.4, 42]}, "c": {"300 K": [0.048, 0.48, 4.7, 43], "600 K": [0.046, 0.46, 4.6, 42], "900 K": [0.044, 0.44, 4.4, 40]}}, "undoped_seebeck_coefficient_microvolt_per_K": {"900 K": -312}, "undoped_seebeck_coefficient_with_scattering_by_density_of_states_microvolt_per_K": {"900 K": -550}, "undoped_seebeck_coefficient_by_axis_microvolt_per_K": {"a": {"900 K": -458}, "c": {"900 K": 405}}, "undoped_conductivity_over_relaxation_time_1e18_per_ohm_m_s": {"900 K": 0.0007}, "undoped_conductivity_over_relaxation_time_by_axis_1e18_per_ohm_m_s": {"a": {"900 K": 0.00087}, "c": {"900 K": 0.00035}}, "undoped_carriers_of_each_sign_per_cm3": {"900 K": 5600000000000000.0}, "fermi_level_below_the_valence_band_top_eV": {"300 K": [-0.1, -0.04, 0.05, 0.25], "600 K": [-0.25, -0.13, 0.01, 0.24], "900 K": [-0.42, -0.24, -0.05, 0.23]}, "conductivity_mass_in_electron_masses": {"300 K": [0.59, 0.59, 0.6, 0.66], "600 K": [0.61, 0.61, 0.62, 0.67], "900 K": [0.64, 0.64, 0.64, 0.68]}, "seebeck_mass_in_electron_masses": {"300 K": [1.2, 1.2, 1.2, 1.5], "600 K": [1.3, 1.3, 1.3, 1.4], "900 K": [1.4, 1.4, 1.4, 1.4]}, "highest_power_factor_over_relaxation_time_1e10_W_per_m_K2_s": {"300 K": 11, "600 K": 32, "900 K": 56}, "doping_at_that_power_factor_per_cm3": {"300 K": 4e+20, "600 K": 5e+20, "900 K": 7e+20}, "seebeck_coefficient_at_that_power_factor_microvolt_per_K": {"300 K": 78, "600 K": 123, "900 K": 140}, "with_a_coefficient_of_at_least_100_microvolt_per_K": {"highest_power_factor_over_relaxation_time_1e10_W_per_m_K2_s": {"300 K": 9.8}, "doping_at_that_power_factor_per_cm3": {"300 K": 2e+20}, "seebeck_coefficient_at_that_power_factor_microvolt_per_K": {"300 K": 101}}, "gap_of_these_bands_eV": 1.57}, "structure": {"cell": {"a": 3.956, "c": 6.824}, "sites": [["Zn", "1a", 0, 0, 0], ["Ge", "1b", "1/3", "2/3", 0.4452], ["Se", "1a", 0, 0, 0.6378], ["Se", "1c", "2/3", "1/3", 0.1261]], "relaxed_in": "r²SCAN+rVV10", "starting_structure": "a calculated one from the Alexandria database"}, "ground_state": {"method": "r²SCAN+rVV10", "program": "dft", "energy_above_hull_meV_per_atom": 82, "magnetic_order": "none"}, "notes_on_the_results": {"notes": ["The bands are r²SCAN's, corrected by a fit to HSE06's own levels at 57 k-points. Near the edges the fit misses a point that is left out of it by about 2 meV, on average.", "The bands have a gap of 1.57 eV, against a gap of 1.27 eV in r²SCAN with spin–orbit coupling.", "Within 0.3 eV of their top, the valence bands have maxima at a point near k = (0.06, 0.06, 0.5) (one valley, in one spin–orbit branch) and at a point near k = (0, 0.1, 0.43) (one valley, in one spin–orbit branch, 0.11 eV lower). Here k is in the reciprocal axes of the conventional cell. Valleys with a barrier of under 15 meV between them count as one. Where the coupling parts the spins, a valley that is named for a point may lie beside it.", "The undoped values hang on the gap, and the coefficient above all on the assumption that electrons and holes have the same relaxation time. At 900 K they hold only for a perfect crystal, since a real one's defects can outnumber so few carriers. At 900 K the coefficient can be tens of μV/K off, since the sums count no state over 18 kT from the Fermi level. At 300 and 600 K the gap is too wide for the sums to give them.", "The highest power factor is sought among the dopings of 10¹⁷ to 10²¹ per cm³ that give the coefficient the carriers' own sign, and leave the Fermi level within 0.5 eV of the gap. At 300 K its coefficient is under 100 μV/K in size, so the carriers' own conduction of heat would leave a poor thermoelectric."]}, "run_times": {"this_property": ["r²SCAN single point, 2 runs (4 atoms): 6 s (144 k-points) and 9 s (450 k-points) on 4 vCPUs (AMD EPYC).", "r²SCAN single point with band energies, 3 runs (4 atoms, 144 k-points): from 6 s (bands at 12 k-points) to 8 s (bands at 77 k-points) on 4 vCPUs (AMD EPYC), summing to 21 s.", "r²SCAN+SOC single point with band energies, 5 runs (4 atoms, 144 k-points): from 16 s (bands at 17 k-points) to 36 s (bands at 54 k-points) on 4 vCPUs (Intel Xeon), summing to 1.8 min.", "r²SCAN+SOC single point with band energies, 3 runs (4 atoms, 144 k-points): from 6 s (bands at 128 k-points) to 32 s (bands at 129 k-points) on 16 vCPUs, summing to 59 s.", "Gaussian-process model of a hybrid's correction to the bands, 3 runs: 1 s each on 4 vCPUs (AMD EPYC), summing to 3 s.", "HSE06+SOC single point with band energies, 2 runs (4 atoms, 75 k-points, light settings): 42 s (bands at 20 k-points) and 2.2 min (bands at 25 k-points) on 16 vCPUs.", "BoltzTraP2, band interpolation and Boltzmann transport (4 atoms, 8 bands, 496 irreducible k-points): 16 s on 4 vCPUs (AMD EPYC).", "BoltzTraP2, band interpolation and search for valleys (4 atoms, 8 bands, 496 irreducible k-points): 15 s on 4 vCPUs (AMD EPYC).", "Together these used 75 vCPU-minutes."]}}